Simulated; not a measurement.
{"formula": "C13SbN2H11Br2", "space_group": "Cm", "property": "effective masses", "method": {"name": "r²SCAN+rVV10 without spin–orbit coupling or phonons, as the bare bands' conductivity masses, averaged over each edge's carriers at 300 K", "program": "The DFT code and BoltzTraP2 26.3.1"}, "notes": ["A carrier's mass is the harmonic mean over directions.", "The distance to the next band is the least at one k-point, among the states within 0.1 eV of the edge.", "A density-of-states mass gives the effective density of states at 300 K, and can lie under the conductivity mass where a band isn't parabolic.", "Spin–orbit coupling on its heavy atoms can change the masses markedly.", "Coordinates of k are in the reciprocal axes of the conventional cell.", "The remaining notes are on the crystal's structure and ground state.", "In a crystal of molecules, the gap in r²SCAN+rVV10 was typically 35 to 45% narrower than by G₀W₀ in our tests."], "structure": {"cell": {"a": 7.69, "b": 16.562, "c": 5.508, "beta": 98.53}, "sites": [["N", "4b", 0, 0.0825, 0], ["H", "2a", 0.4899, 0, 0.9885], ["H", "4b", 0.0667, 0.1909, 0.858], ["H", "4b", 0.1468, 0.4253, 0.5983], ["H", "4b", 0.2328, 0.2961, 0.4175], ["H", "4b", 0.3589, 0.054, 0.176], ["H", "4b", 0.3944, 0.2266, 0.1164], ["C", "2a", 0.3673, 0, 0.0655], ["C", "4b", 0.2205, 0.459, 0.4788], ["C", "4b", 0.3063, 0.3303, 0.2989], ["C", "4b", 0.3105, 0.4149, 0.3133], ["C", "4b", 0.3961, 0.2917, 0.1344], ["C", "4b", 0.4088, 0.4569, 0.1558], ["C", "4b", 0.4925, 0.3374, 0.9878], ["Sb", "2a", 0.1609, 0, 0.7597], ["Br", "4b", 0.3246, 0.1426, 0.6194]], "relaxed_in": "r²SCAN+rVV10", "starting_structure": "a measured one from the Crystallography Open Database"}, "values": {"electron_mass_mₑ": 5.4, "electron_masses_by_direction_mₑ": {"along b": 2.7, "at 13° from a": 7.8, "at 13° from the normal to the ab plane": 16}, "electron_density_of_states_mass_mₑ": 6.2, "effective_density_of_conduction_states_at_300_K_per_cm3": 3.9e+20, "conduction_bottom_at": "Γ", "distance_to_the_next_conduction_band_eV": 0.17, "hole_mass_mₑ": 7.3, "hole_masses_by_direction_mₑ": {"along b": 5.9, "at 8° from [101]": 6.2, "at 11° from [10−1]": 12}, "hole_density_of_states_mass_mₑ": 6.3, "effective_density_of_valence_states_at_300_K_per_cm3": 4e+20, "valence_top_at": "zone-boundary point k = (0, 1, 0.5)", "distance_to_the_next_valence_band_eV": 0.66}, "ground_state": {"method": "r²SCAN+rVV10", "program": "dft", "energy_above_hull_meV_per_atom": 202, "magnetic_order": "none"}, "notes_on_the_results": {"on_the_method": {"known_error": "We have no test on crystals of molecules or on bands as narrow as its electrons' and holes', whose masses depend strongly on the functional, and whose real carriers often hop as small polarons."}}, "run_times": {"this_property": ["r²SCAN+rVV10 single point with band energies, 5 runs (29 atoms, 36 k-points): from 18 s (bands at 54 k-points) to 41 s (bands at 320 k-points) on 16 vCPUs (Intel Xeon), summing to 2.5 min.", "BoltzTraP2, band interpolation and Boltzmann transport (29 atoms, 3 bands, 406 irreducible k-points): 4 s on 4 vCPUs (Intel Xeon).", "Together these used 41 vCPU-minutes."]}}